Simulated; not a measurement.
{"formula": "Sr3Ga4Ge4", "space_group": "C2/m", "property": "relaxed structure and formation energy", "method": {"name": "r²SCAN", "program": "dft", "known_error": "On alloys and other crystals with few anions or none in our tests, it missed measured formation enthalpies by 0.05 eV per atom and volumes by 1.5% on average. Its competing phases and elements may have used any of our builds. Put on one zero, their energies agreed within 0.13 meV per atom in nine of ten, but about one magnetic run in fifty ended in another state."}, "notes": ["A learned potential took the relaxation's first steps, and DFT finished it. No distortion of lower symmetry was looked for, except any that an order of spins or orbitals brings, so the crystal may be unstable against one.", "The hull is built from a list of measured and predicted phases of these elements, in the same method. Most of those were relaxed by a learned potential and then loosely by DFT, which in a few left the potential's cell as it was.", "The states at the Fermi level are averaged over about 0.1 eV.", "A label such as Sr1 counts that element's sites, in the structure's order.", "The formation energy is relative to fcc Sr (ferromagnetic in r²SCAN, unlike the real metal; the moments lower that metal by about 8 meV per Sr atom), α-Ga and diamond Ge.", "Our list of phases has no other structure of this formula, so none was compared."], "structure": {"cell": {"a": 25.331, "b": 4.257, "c": 4.901, "beta": 100}, "sites": [["Sr", "2a", 0, 0, 0], ["Sr", "4i", 0.3541, 0, 0.8737], ["Ga", "4i", 0.0956, 0, 0.51], ["Ga", "4i", 0.2467, 0, 0.256], ["Ge", "4i", 0.1954, 0, 0.699], ["Ge", "4i", 0.4514, 0, 0.3868]], "relaxed_in": "r²SCAN", "before_relaxation": {"source": "a calculated one from the Alexandria database", "space_group": "C2/m", "cell": {"a": 25.638, "b": 4.32, "c": 4.897, "beta": 99.51}, "sites": [["Sr", "2a", 0, 0, 0], ["Sr", "4i", 0.3544, 0, 0.8757], ["Ga", "4i", 0.0951, 0, 0.5082], ["Ga", "4i", 0.2465, 0, 0.2555], ["Ge", "4i", 0.1948, 0, 0.6994], ["Ge", "4i", 0.4516, 0, 0.3822]]}}, "values": {"formation_energy_eV_per_atom": -0.492, "energy_above_hull_meV_per_atom": 50, "cohesive_energy_eV_per_atom": 3.42, "band_gap_eV": 0.0, "states_at_fermi_level_per_eV_per_atom": 0.24, "unenhanced_sommerfeld_coefficient_mJ_per_K2_per_mol_of_atoms": 0.58, "density_g_per_cm3": 5.31, "volume_Å3_per_atom": 23.65, "magnetic_order": "none", "dimensions_of_bonding": 3, "is_polar": false, "nearest_neighbours_Å": {"Ge–Ge": 2.52, "Ga–Ge": 2.53, "Sr–Ga": 3.16, "Sr–Ge": 3.2}, "neighbours": {"Sr1": "4 Ga (2 at 3.16 and 2 at 3.69 Å) and 4 Ge at 3.23 Å [4 more Ge at 3.71 Å]", "Sr2": "6 Ge at 3.20 to 3.72 Å and 8 Ga at 3.24 to 3.73 Å [1 more Ge at 3.96 Å]", "Ga1": "3 Ge (2 at 2.53 and 1 at 2.54 Å) and 6 Sr (3 at 3.16 to 3.24 and 3 at 3.69 to 3.73 Å)", "Ga2": "4 Ge (2 at 2.57, 1 at 2.72 and 1 at 2.81 Å), 4 Ga (2 at 3.18 and 2 at 3.32 Å) and 4 Sr (2 at 3.30, 1 at 3.56 and 1 at 3.70 Å)", "Ge1": "5 Ga at 2.54 to 2.81 Å and 4 Sr (2 at 3.38 and 2 at 3.57 Å) [1 more Sr at 3.96 Å]", "Ge2": "1 Ge at 2.52 Å, 2 Ga at 2.53 Å and 6 Sr (3 at 3.20 to 3.23 and 3 at 3.71 to 3.72 Å)"}, "lowest_mixture_of_other_formulas": [{"formula": "Sr3Ga4Ge6", "space_group": "C2/m", "share_of_atoms": 0.473, "formation_energy_eV_per_atom": -0.468, "structure_is_by_analogy": true}, {"formula": "SrGaGe", "space_group": "P6_3/mmc", "share_of_atoms": 0.436, "formation_energy_eV_per_atom": -0.636, "structure_is_from": "the Materials Project"}, {"formula": "SrGa4", "space_group": "I4/mmm", "share_of_atoms": 0.091, "formation_energy_eV_per_atom": -0.479, "structure_is_from": "the Materials Project"}], "energy_above_that_mixture_meV_per_atom": 50}, "notes_on_the_results": {"notes": ["The relaxed crystal is itself among the listed phases, one from Alexandria.", "No moments survive from a start with parallel spins.", "Its electrons could fill whole bands, but these overlap the next by at least 1.20 eV."]}, "run_times": {"relaxation_and_ground_state": ["The learned potential PET-MAD, first guess at the structure, which DFT may not use (11 atoms): 13 s on 4 vCPUs (AMD EPYC).", "r²SCAN single point, 2 runs (11 atoms): 13 s (128 k-points, light settings) and 16 s (49 k-points, spin-polarised) on 4 vCPUs (AMD EPYC).", "r²SCAN single point, 2 runs (11 atoms): 8 s (128 k-points, spin-polarised, light settings) and 12 s (400 k-points) on 16 vCPUs (AMD EPYC).", "r²SCAN relaxation (11 atoms, 160 k-points, 6 steps): 20 s on 16 vCPUs (AMD EPYC).", "r²SCAN single point with band energies (11 atoms, 196 k-points, bands at 222 k-points): 21 s on 16 vCPUs (AMD EPYC).", "Together these used 19 vCPU-minutes."]}}